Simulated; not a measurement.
{"formula": "BaB2Se6", "space_group": "Cmce", "property": "point defect", "of": {"defect": "Cl on Se's site", "site": ["Se", "16g", 0.208, 0.1853, 0.5921]}, "method": {"name": "r²SCAN supercell at one k-point, searched from several starting structures in PBEsol, corrected for its size, and set against HSE06's band edges", "program": "VASP 6.6.1, with our DFT code for the band edges and the permittivity, and pydefect 0.10.1 for the correction"}, "notes": ["Cl₂ is taken as no richer than at 1000 K and 1 bar, and all else is at 0 K.", "The remaining notes are on the crystal's structure and ground state.", "The gap in r²SCAN is typically 20 to 30% too narrow, by our tests."], "caution": "Some of these results are doubtful; see the notes after them.", "structure": {"cell": {"a": 11.398, "b": 7.715, "c": 10.515}, "sites": [["Ba", "4a", 0, 0, 0], ["B", "8d", 0.3867, 0, 0], ["Se", "8f", 0, 0.0993, 0.3634], ["Se", "16g", 0.208, 0.1853, 0.5921]], "relaxed_in": "r²SCAN", "starting_structure": "a measured one from the Crystallography Open Database"}, "values": {"host_band_gap_eV": 2.71, "stable_charges": [1, 0, -1], "transition_levels": [{"charges": "+1/0", "above_valence_band_eV": 0.91, "below_conduction_band_eV": 1.81}, {"charges": "0/-1", "above_valence_band_eV": 1.04, "below_conduction_band_eV": 1.67}], "formation_energy_with_fermi_level_at_valence_band_top_eV": {"+1": 0.85, "0": 1.76, "-1": 2.8}, "formation_energy_with_fermi_level_in_mid_gap_eV": 1.45, "growth_for_these_energies": {"favours_the_defect": "most", "chemical_potentials_from_elements_at_0_K_eV": {"Cl": -1.97, "Se": -0.11}, "in_equilibrium_with": ["solid BaB₂Se₄ (structure by analogy)", "solid BSe from our own calculations", "solid BaCl₂ from the Materials Project"]}, "unpaired_electrons": {"+1": 0, "0": 1, "-1": 0}, "capture_of_a_carrier": {"charge_before": 0, "captures": "electron", "zero_phonon_line_eV": 1.67, "relaxation_energy_eV": 0.67, "mean_phonon_energy_meV": 30, "huang_rhys_factor": null, "classical_barrier_to_nonradiative_capture_eV": 0.37, "emission_peak_if_radiative_eV": 1.0, "emission_width_at_300_K_eV": 0.46}}, "ground_state": {"method": "r²SCAN", "program": "our DFT code", "energy_above_hull_meV_per_atom": 4, "magnetic_order": "none"}, "notes_on_the_results": {"notes": ["Charges from +1 to −1 were calculated, in a supercell of 54 atoms whose images lie 10.5 Å apart. There, at one mean-value k-point, away from Γ, VASP relaxed twelve defect structures with PBEsol, and then, with r²SCAN, the best at each charge that the defect held. A relaxation stops, often at its first step in the second functional, once it is predicted to gain under 4 meV more in the first or 8 meV in the second, and that gain is counted. One that runs out of steps may have up to 50 meV left. The size correction (after Kumagai and Oba) uses a static permittivity taken as 10.9 to 18.0 by axis. In our DFT code's perturbation theory with r²SCAN a polar vibration is too near zero in frequency to fix the permittivity, and that vibration is taken as real and very soft. Of two sites it is on the one that is lowest at a charge of +1, by 0.01 eV in PBEsol. Its other charges were started only there, and on another site its levels may differ.", "Aligned by the mean electrostatic potential, HSE06's valence-band top lies 0.33 eV below r²SCAN's, and its conduction-band bottom 0.34 eV above r²SCAN's, whose gap is 2.03 eV with the supercell's settings. Unless it is said below, a deep level stays put while those edges move, so its depth changes by that edge's shift.", "At a charge of +1, it has 1 B at 1.88 Å, where Se had 1 B at 2.04 Å and 1 Se at 2.38 Å (of which 1 Se is now 3.08 Å away), and one Se atom has moved 0.9 Å away from the defect's site. At a charge of 0, with one unpaired electron and 62% of the atoms' spin on one Se, it has 1 B at 1.87 Å, where Se had 1 B at 2.04 Å and 1 Se at 2.38 Å (of which 1 Se is now 2.98 Å away), and lies 0.3 Å off the site. At a charge of −1, it has 1 B at 1.85 Å, where Se had 1 B at 2.04 Å and 1 Se at 2.38 Å (of which 1 Se is now 3.21 Å away), and lies 0.6 Å off the site.", "These energies put the crystal 4 meV per atom above its competing phases of other formulas, which is within the functional's error, so it is taken as level with them, which narrows the chemical potentials' range or fixes them.", "At a charge of 0 the defect can capture an electron from the conduction-band bottom, which frees 1.67 eV. The atoms then move, by 11.6 amu^½ Å in mass-weighted distance, and give 0.67 eV to phonons, so the emission peaks at 1.00 eV. Of that relaxation, 0.16 eV is the correction for the cell's size, mostly for the ions' polarisation beyond it. The motion and its forces are only those within the cell. By the forces that set off that motion, the phonons' mean energy is 30 meV, and so the Huang–Rhys factor is 22. That makes the band 0.34 eV wide at half its height in the cold, and 0.46 eV at 300 K. The two states' parabolas cross 0.37 eV up, which is the classical barrier to capture without light. Any error in HSE06's gap passes into these energies. Stiff modes rule the phonons' mean energy, and far softer ones the atoms' motion, so that Huang–Rhys factor can't be trusted. The electron is taken from its band's edge, though by this method it first traps itself in this crystal, by 0.70 eV, which would lower the zero-phonon line by as much. In our tests in GaN, this method's emission peaks were 0.15 to 0.9 eV too low.", "The charge 0 is stable by only 0.07 eV, which is within this method's error, so it may not be stable at all. Only the nearest neighbours are listed, so longer bonds may be left out. HSE06 often makes so wide a gap too narrow, by a few tenths of an eV or, in the widest, by over 2 eV, so levels may lie further from one edge or both than is given, and one just inside the true gap may be missed. The edges' error also passes into the formation energies of charged states, and of those with a shallow or localised carrier."], "on_the_method": {"known_error": "Twenty donors' levels were 0.15 eV from measured ones on average, but the seven deeper than 0.1 eV were 0.4 off and the worst 1.4; formation energies were 0.5 eV off for Schottky and Frenkel pairs, nearly all in halides, and a like calculation of neutral oxygen vacancies was 0.8 eV off."}}, "run_times": {"this_property": ["Our DFT code, r²SCAN single point, 2 runs (18 atoms): 11 s (24 k-points) and 25 s (96 k-points) on 4 vCPUs (AMD EPYC).", "Our DFT code, HSE06 single point with band energies (18 atoms, 24 k-points, bands at 3 k-points): 4.5 min on 16 vCPUs (AMD EPYC).", "Our DFT code, r²SCAN single point with band energies (18 atoms, 63 k-points, bands at 4 k-points): 19 s on 4 vCPUs (AMD EPYC).", "Our DFT code, r²SCAN DFPT Γ-point phonons, permittivity and Born charges with their ground state (18 atoms, 32 k-points, further k-points of its own for the field's response): 1.8 min on 16 vCPUs (AMD EPYC).", "Our DFT code, r²SCAN DFPT Γ-point phonons with their ground state (18 atoms, 144 k-points): 2.5 min on 16 vCPUs (AMD EPYC).", "pydefect, finite-size charge corrections, 13 runs: 2 to 3 s each on 4 vCPUs (Intel Xeon), summing to 27 s.", "Its runs, timed or not, include those on the perfect crystal, and any on an element, but not those behind its hull of competing phases."]}}